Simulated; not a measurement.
{"formula": "AgSbCl6", "space_group": "C2/m", "property": "relaxed structure and formation energy", "method": {"name": "r²SCAN+rVV10", "program": "dft", "known_error": "On layered crystals in our tests, it missed measured formation enthalpies by 0.08 eV per atom and volumes by 1.9% on average. Its competing phases and elements may have used any of our builds. Put on one zero, their energies agreed within 0.13 meV per atom in nine of ten, but about one magnetic run in fifty ended in another state."}, "notes": ["A learned potential took the relaxation's first steps, and DFT finished it. No distortion of lower symmetry was looked for, except any that an order of spins or orbitals brings, so the crystal may be unstable against one.", "The values with spin–orbit coupling rest on a further run, with no atom moved. All the others leave it out.", "The hull is built from a list of measured and predicted phases of these elements, in the same method. Most of those were relaxed by a learned potential and then loosely by DFT, which in a few left the potential's cell as it was.", "In our tests the cohesive energies of 22 transition metals missed by 0.4 eV per atom on average, and a compound carries its elements' errors in proportion.", "A label such as Cl1 counts that element's sites, in the structure's order.", "The formation energy is relative to fcc Ag, rhombohedral Sb and Cl₂ molecules.", "r²SCAN+rVV10 puts Cu's and Ag's filled d levels too high, so such a compound's gap is typically 1 to 2 eV too narrow, and can close."], "values": {"formation_energy_eV_per_atom": -0.869, "energy_above_hull_meV_per_atom": 17, "cohesive_energy_eV_per_atom": 2.6, "band_gap_eV": 1.11, "gap_is_direct": false, "least_direct_gap_eV": 1.25, "density_g_per_cm3": 3.59, "volume_Å3_per_atom": 25.59, "magnetic_order": "none", "formation_energy_with_spin_orbit_eV_per_atom": -0.864, "band_gap_with_spin_orbit_eV": 1.1, "least_direct_gap_with_spin_orbit_eV": 1.24, "dimensions_of_bonding": 2, "is_polar": false, "nearest_neighbours_Å": {"Sb–Cl": 2.39, "Ag–Cl": 2.67}, "neighbours": {"Ag": "6 Cl (4 at 2.67 and 2 at 2.74 Å) [AgCl₆ octahedron, angles 80 to 100°]", "Sb": "6 Cl (2 at 2.39 and 4 at 2.42 Å) [SbCl₆ octahedron]", "Cl1": "1 Sb at 2.39 Å and 1 Ag at 2.74 Å (Sb–Cl–Ag 177°)", "Cl2": "1 Sb at 2.42 Å and 1 Ag at 2.67 Å (Sb–Cl–Ag 95°)"}, "shortest_distances_of_other_pairs_Å": {"Ag–Sb": 3.75}, "lowest_mixture_of_other_formulas": [{"formula": "SbCl5", "space_group": "P2_1/c", "share_of_atoms": 0.625, "formation_energy_eV_per_atom": -0.907, "structure_is_from": "the Materials Project"}, {"formula": "Ag3Cl4", "space_group": "P-1", "share_of_atoms": 0.292, "formation_energy_eV_per_atom": -0.66, "structure_is_by_analogy": true}, {"formula": "SbCl3", "space_group": "Pnma", "share_of_atoms": 0.083, "formation_energy_eV_per_atom": -1.099, "structure_is_from": "the Materials Project"}], "energy_above_that_mixture_meV_per_atom": -18}, "structure": {"cell": {"a": 6.429, "b": 10.663, "c": 6.267, "beta": 107.64}, "sites": [["Ag", "2a", 0, 0, 0], ["Sb", "2d", 0, 0.5, 0.5], ["Cl", "4i", 0.2593, 0, 0.7245], ["Cl", "8j", 0.2184, 0.3396, 0.7372]], "relaxed_in": "r²SCAN+rVV10", "before_relaxation": {"source": "a calculated one from the Open Quantum Materials Database", "space_group": "C2/m", "cell": {"a": 6.491, "b": 11.477, "c": 6.438, "beta": 108}, "sites": [["Ag", "2a", 0, 0, 0], ["Sb", "2d", 0, 0.5, 0.5], ["Cl", "4i", 0.2679, 0, 0.7276], ["Cl", "8j", 0.2247, 0.35, 0.7304]]}}, "notes_on_the_results": {"notes": ["Through its 6 Cl, Ag shares edges with 2 Sb, and corners with 2 Sb. Through its 6 Cl, Sb shares edges with 2 Ag, and corners with 2 Ag.", "The strongest bonds, judged by their lengths, form layers, and the shortest contact between those is Cl–Cl at 3.63 Å.", "The crystal lies 17 meV per atom above another structure of this formula, one built by analogy with a form of NaSbCl₆, in space group P4_2/m. That structure has a formation energy of −0.886 eV per atom and 25.5 Å³ per atom, and is listed with 16 atoms in its primitive cell. On its own mesh of k-points, that structure's gap is 1.5 eV in r²SCAN+rVV10.", "No moments survive from a start with parallel spins.", "The band gap is indirect, from the zone-boundary point k = (0, 1, 0) to a point near k = (0.21, 0, −0.14). The least direct gap lies at a point near k = (0.2, 0, −0.19). Here k is in the reciprocal axes of the conventional cell."]}, "run_times": {"relaxation_and_ground_state": ["The learned potential PET-MAD, first guess at the structure, which DFT may not use (8 atoms): 15 s on 4 vCPUs (Intel Xeon).", "r²SCAN+rVV10 single point, 2 runs (8 atoms): 9 s (30 k-points) and 11 s (36 k-points, spin-polarised) on 4 vCPUs (Intel Xeon).", "r²SCAN+rVV10 relaxation (8 atoms, 36 k-points, 7 steps): 17 s on 4 vCPUs (Intel Xeon).", "r²SCAN+rVV10 relaxation (8 atoms, 192 k-points, 2 steps): 7 s on 16 vCPUs (AMD EPYC).", "r²SCAN+rVV10 single point with band energies (8 atoms, 45 k-points, bands at 85 k-points): 13 s on 16 vCPUs (Intel Xeon).", "r²SCAN+rVV10 single point with band energies, 2 runs (8 atoms, 45 k-points): 7 s (bands at 11 k-points) and 23 s (bands at 74 k-points) on 4 vCPUs (Intel Xeon).", "r²SCAN+rVV10+SOC single point with band energies (8 atoms, 30 k-points, bands at 12 k-points): 10 s on 16 vCPUs (Intel Xeon).", "Together these used 13 vCPU-minutes."]}}